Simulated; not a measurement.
{"formula": "DyCo3B2", "space_group": "P6/mmm", "property": "orbital make-up of the electronic states", "method": {"name": "r²SCAN, with Löwdin's projections of the states", "program": "our DFT code", "known_error": "In our tests on 61 crystals, our DFT code and VASP agreed within 0.05 eV on a centre and 1 point on a share nine times in ten, but another choice of orbitals often changes a share by 10 to 60% of itself, and typically moves a centre by 0.1 eV, or by 0.3 for an early metal's d and 0.7 for a metal's p."}, "notes": ["Our DFT code projects the states on free atoms' orbitals, made orthogonal by Löwdin's method, and our own script averages over energy, so counts and shares are approximate.", "A shell's centre is the mean energy of the middle 80% of its filled states, over all its element's atoms, and its marks are the means around their 10% and 90% points. Its count includes its share of the bonds, so a formally empty shell has one too.", "Energies are from the Fermi level, and states are counted down to −12 eV, or −17 for Dy 5d and B 2p. A shell may have gaps between its marks, so its centre is a mean and needn't be a level. Weight in a distant band can pull a mark far out, and the centre too.", "Densities of states are of both spins, and are converged to about 5%, except beside narrow peaks and in dips. Those at the Fermi level are averaged over about 0.1 eV, so beside a steep edge they take in its tail.", "The rest of the states lies in shells that aren't named, such as most elements' outer s, or in no orbital, as between the atoms. Most metals' empty p shells aren't projected on, so their neighbours' counts and shares take in part of that weight.", "The d shell of Dy is wide enough to take in part of the neighbours' states, so its weight in the filled states and at the Fermi level can be too high.", "The remaining notes are on the crystal's structure and ground state.", "Dy is calculated as trivalent, with its 4f electrons held in the core, so their moment and levels are left out. Its PAW file is pslibrary's, regenerated with an added f projector that was set by agreement with VASP.", "r²SCAN puts the magnetic metals Cr, Fe and Co too low in energy beside many of their compounds, so one that has been made can seem unstable, most of all where that element is among its competing phases.", "r²SCAN can give a metal moments that are too large, or that the real one lacks, and can choose the wrong order."], "structure": {"cell": {"a": 5.022, "c": 2.936}, "sites": [["Dy", "1a", 0, 0, 0], ["Co", "3g", 0.5, 0, 0.5], ["B", "2c", "1/3", "2/3", 0]], "relaxed_in": "r²SCAN", "starting_structure": "a measured one from the Crystallography Open Database"}, "values": {"filled_shells": {"Dy 5d": {"electrons_per_atom": 2.3, "centre_eV": -2.9, "lower_mark_eV": -7.5, "upper_mark_eV": -0.7}, "Co 3d": {"electrons_per_atom": 7.8, "centre_eV": -2.15, "lower_mark_eV": -4.4, "upper_mark_eV": -0.7}, "B 2p": {"electrons_per_atom": 2.6, "centre_eV": -3.92, "lower_mark_eV": -6.5, "upper_mark_eV": -1.4}}, "states_at_the_fermi_level_per_eV_per_atom": 0.32, "mean_states_per_eV_per_atom_in_ranges_from_the_fermi_level": {"−1.5 to 0 eV": 1.17, "−0.3 to 0 eV": 0.42, "0 to 0.3 eV": 0.21, "0 to 1.5 eV": 0.48}, "shares_at_the_fermi_level_percent": {"Co 3d": 62, "B 2p": 19, "Dy 5d": 10, "the rest": 9}, "states_at_the_fermi_level_per_eV_per_atom_of_its_element": {"Dy 5d": 0.19, "Co 3d": 0.4, "B 2p": 0.18}}, "ground_state": {"method": "r²SCAN", "program": "our DFT code", "energy_above_hull_meV_per_atom": 20, "magnetic_order_without_4f_moments": "antiferromagnetic"}, "notes_on_the_results": {"notes": ["Within 1.5 eV of the Fermi level the density of states, per eV and atom and averaged over about 0.1 eV, is highest (1.96) at −1.40 eV. It stays above half of that from −1.88 to −0.68 eV, which reaches beyond those 1.5 eV. Within 1.5 eV of the Fermi level it is lowest (0.15) at +0.25 eV."]}, "run_times": {"this_property": ["Our DFT code, r²SCAN single point with density of states (12 atoms, 336 k-points, 2,288-point k-mesh for the density of states, spin-polarised): 74 s on 16 vCPUs (AMD EPYC)."]}}